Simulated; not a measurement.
{"formula": "Ag3NiF6", "space_group": "P2_1/c", "property": "orbital make-up of the electronic states", "method": {"name": "r²SCAN+U (U = 2.4 eV on Ni), with Löwdin's projections of the states", "program": "our DFT code", "known_error": "In our tests on eleven compounds of Cr to Ni, VASP's U, which acts on other orbitals than our DFT code's, gave the d states 1 to 9 points more of the valence edge, in one made the lowest empty state another band's, and moved the d states' centre up by up to 0.4 eV and the anion's p down by up to 0.6 in the five where those were compared, while another choice of orbitals often changes a share by 10 to 60% of itself."}, "notes": ["Our DFT code projects the states on free atoms' orbitals, made orthogonal by Löwdin's method, and our own script averages over energy, so counts and shares are approximate.", "A shell's centre is the mean energy of the middle 80% of its filled states, over all its element's atoms, and its marks are the means around their 10% and 90% points. Its count includes its share of the bonds, so a formally empty shell has one too.", "What a shell has below the lowest energy that is counted, as in the 2s bands of N, O and F, is left out, so its count can be short.", "Energies are from the valence-band top, and states are counted down to −12 eV. A shell may have gaps between its marks, so its centre is a mean and needn't be a level. Weight in a distant band can pull a mark far out, and the centre too.", "The U lowers the filled states of the shell that it acts on and raises the empty ones, so these figures depend on its size.", "The shares of the highest filled and the lowest empty state are means over any states that are degenerate with them. Those within 0.3 eV can differ, since a flatter band nearby can outweigh that state.", "The rest of the states lies in shells that aren't named, such as most elements' outer s, or in no orbital, as between the atoms. Most metals' empty p shells aren't projected on, so their neighbours' counts and shares take in part of that weight.", "The remaining notes are on the crystal's structure and ground state.", "r²SCAN+U can choose the wrong magnetic order, or give one to a crystal that really has none."], "caution": "The crystal's structure or ground state is in some doubt; see the notes after the results.", "structure": {"cell": {"a": 5.459, "b": 5.648, "c": 10.023, "beta": 120.05}, "sites": [["Ag", "2a", 0, 0, 0], ["Ag", "4e", 0.2683, 0.0537, 0.7561], ["Ni", "2d", 0.5, 0, 0.5], ["F", "4e", 0.1876, 0.0335, 0.287], ["F", "4e", 0.2623, 0.6966, 0.0581], ["F", "4e", 0.3697, 0.2089, 0.0604]], "relaxed_in": "r²SCAN+U (U = 2.4 eV on Ni)", "starting_structure": "a calculated one from the Alexandria database"}, "values": {"filled_shells": {"Ag 4d": {"electrons_per_atom": 9.7, "centre_eV": -1.31, "lower_mark_eV": -4.2, "upper_mark_eV": -0.2}, "Ni 3d": {"electrons_per_atom": 8.1, "centre_eV": -2.54, "lower_mark_eV": -5.6, "upper_mark_eV": -1.1}, "F 2p": {"electrons_per_atom": 5.7, "centre_eV": -3.89, "lower_mark_eV": -5.6, "upper_mark_eV": -1.3}}, "shares_within_0.3_eV_of_the_valence_band_top_percent": {"Ag 4d": 75, "F 2p": 22, "Ni 3d": 3, "the rest": 1}, "shares_within_0.3_eV_of_the_conduction_band_bottom_percent": {"Ag 4d": 58, "F 2p": 36, "Ni 3d": 4, "the rest": 2}, "shares_of_the_highest_filled_state_percent": {"Ag 4d": 74, "F 2p": 24, "Ni 3d": 1, "the rest": 1}, "shares_of_the_lowest_empty_state_percent": {"Ag 4d": 65, "F 2p": 33, "the rest": 3}, "other_spins_edge_below_the_valence_band_top_eV": 0.01, "other_spins_edge_above_the_conduction_band_bottom_eV": 1.83, "top_and_bottom_have_opposite_spins": false}, "ground_state": {"method": "r²SCAN+U", "program": "our DFT code", "energy_above_hull_meV_per_atom": 12, "magnetic_order": "ferrimagnetic"}, "notes_on_the_results": {"notes": ["The remaining notes are on the crystal's structure and ground state.", "The electrons with a U may settle in several states, and this is the lowest that a search found in this cell.", "The crystal has moments on Ag, which has no U, and in our tests on such compounds so narrow a gap in r²SCAN+U was typically a seventh of HSE06's."]}, "run_times": {"this_property": ["Our DFT code, r²SCAN+U single point with density of states (20 atoms, 120 k-points, 700-point k-mesh for the density of states, spin-polarised): 1.8 min on 16 vCPUs (AMD EPYC)."]}}